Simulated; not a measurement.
{"series": "Guests put into the same voids of amorphous Ru₈₀P₂₀, in which only the guest changes", "guest": "Rh", "host": "amorphous Ru₈₀P₂₀", "what": "One extra Rh atom, put in turn into each cell's roomiest void and the roomiest that lies 4.5 Å or more from that, and the lowest way that was found out of the place in which it comes to rest. That can be the site of a host atom, which it has pushed away. These are single hops, often uphill or with neighbours moving too, and not a path across the film.", "method": "Plane-wave PAW DFT in our DFT code, in neutral cells at the host's own lattice, with a Gaussian smearing of 0.1 eV and no vibrational terms. r²SCAN relaxed the atoms to about 0.025 eV/Å, and ran climbing-image elastic bands to 0.06, at the one k-point (¼, ¼, ¼) and without the program's default test that a top has only one unstable direction. Its energies are single points with a search for lower electronic states, on a shifted 2×2×2 mesh, with a smooth cutoff centred on 510 eV, and are extrapolated to no smearing. PBEsol and RPBE have the same structures, scaled to the host's volume in that functional, with no relaxation or search of their own, so a very low barrier can come out negative. They start from r²SCAN's state, or for a foreign guest from V to Ni afresh, with a moment on it.", "search": "The learned potential PET-MAD-S 1.6 let the guest fall, up to six times, to any lower state that it found within 2 Å or behind a barrier under 0.3 eV. It then pulled it in up to 16 directions until it rested in a well 2 Å or more away, and relaxed up to six of those paths. r²SCAN ran up to four of the lowest. From r²SCAN's start, another learned potential then made bands to up to 32 points around the guest, and r²SCAN ran up to three of the lowest. Where r²SCAN met a lower start, both searches proposed again from there, for up to six rounds in all. r²SCAN's lowest band from the last start that moves the guest 1.8 Å or more is given, with any that ends in a well preferred. In 1 of the voids a like guest's result pointed to a much lower path or site, so its path, or its whole structure with this guest in its place, was tried too, with more rounds from any lower start. ", "definitions": "The solution energy is the cell's with the guest, less the host's and that of an atom of the guest's element. Where the host relaxed to a lower state once the guest was taken out, that state is the reference (host_settled_by_eV). The barrier is the path's top over its start, and the top over the element is the sum of those two. Any settling of the glass along the path counts in its top and end. An element's reference is its crystal, relaxed in each functional: face-centred cubic Rh. A rate is (kT/h) exp(−barrier/kT), with that prefactor assumed, for a guest that is already at the start. It ignores the hop back, and so is no rate of diffusion. Neighbours lie within 0.45 Å of the sum of the two covalent radii. Charges and volumes are Bader's, and are null where the program warned of unstable basins at or beside the guest, and for Be, whose charges proved erratic. Moments are Hirshfeld's, and in a host that is otherwise no magnet a small one on the cell alone may be an artefact. atoms_near lists those within 3.6 Å of the guest, by their x, y and z from it in Å. band is at the one k-point, and gives each image's distance of the guest from its start in Å, and its energy in eV. Of the other bands, an unfinished one was usually stopped as too high, so its top is no saddle, and one to no well ends under 0.05 eV below its top. band's_warnings are the program's own codes. estimated_change_at_a_relaxed_volume_eV comes from the pressures and the bulk modulus, and isn't included in any value.", "lab_check": "This missed its check. In 16 scored cases in Pd–Cu–Si and Fe–Ni–B glasses, the main method's mean barrier was on average 58% from the measured activation energy of diffusion (as tabulated by Faupel et al., Rev. Mod. Phys., 2003), and too low in all, where our mark was 25%. So these single hops' barriers and rates shouldn't be taken for those of long-range diffusion. Changes between guests in one glass were off by a mean of 0.84 eV, or 95% of their measured size, and 29 of the 45 over 0.3 eV had the right sign. No solution energy was checked.", "known_errors": "Sites differ, so in nitrides and carbides a case's mean solution energy has a standard error of about 0.24 eV (34% of its typical size), and its mean barrier one of 0.23 eV (18%). In other hosts those are 0.16 eV (26%) and 0.18 eV (16%). A missed path leaves a barrier too high, and a missed site leaves a solution energy too high and usually its barrier too low. A settling of the glass that no run exposed counts as binding, and leaves a solution energy too low. The later rounds of the search lowered the first round's top by over 0.1 eV in 161 of 791 voids. In 5% of hops the motion across the top is chiefly the host's, so the barrier of the guest's own step may differ. In 15 cases, a search twice as hard from another seed moved 90 solution energies by a mean of 0.24 eV (31% of their mean size): 22 down and 14 up by over 0.1 eV, and at worst by 2.0. It moved 88 barriers by a mean of 0.29 eV (22% of their mean size): 22 down and 24 up by over 0.1 eV, and at worst by 2.5. It moved those 15 cases' mean barriers by a mean of 0.16 eV (12% of their mean size). Going from the one k-point to the mesh moved 1309 barriers of voids and vacancies by a mean of 0.05 eV (5% of their mean size), and a 3×3×3 mesh then moved 16 voids' barriers by a mean of 0.02 eV (1% of their mean size). VASP's r²SCAN, on the same structures, differed from 23 barriers by a mean of 0.005 eV (0.5% of their mean size). The test of a top's order left 13 voids' barriers unchanged, 12 of them in metallic glasses. Three more, in trial cells of nitrides, gave no comparison, as the repeat found a lower start. No larger cell was tried.", "the_host": {"cells": "3 periodic cells with no surface, chosen from four or five for a low energy and no strong Bragg peak, though so small a cell can be partly ordered or demixed. Learned potentials quenched them from the melt (NEP89, under 1 GPa, at about 2 and 40 K/ps). The learned PET-MAD-S 1.6 annealed each briefly and kept whichever of 500 or more local disturbances, swaps of unlike atoms among them, lowered it, and r²SCAN relaxed it to about zero stress. Such a glass can still settle further, and a deposited film can be more porous, less pure or crystalline.", "atoms_in_a_cell": {"P": 20, "Ru": 80}, "in_r²SCAN_without_spin": {"density_g_cm3": 10.66, "one_cell's_rough_bulk_modulus_GPa": 290, "states_at_the_Fermi_level_per_eV_and_atom": 0.82, "mean_Bader_charges_e": {"P": -0.18, "Ru": 0.04}}}, "over_the_voids": {"solution_energy_eV": {"count": 6, "mean": {"r²SCAN": 0.38, "PBEsol": 0.26, "RPBE": 0.32}, "r²SCAN's_range": [0.06, 1.0], "r²SCAN's_standard_error": 0.14, "methods'_agreement_beyond_0.05_eV": {"on_each_member's_sign": {"agree": 4, "disagree": 1, "too_close_to_tell": 1}, "on_each_pair's_order": {"agree": 12, "disagree": 1, "too_close_to_tell": 2}}}, "barrier_eV": {"count": 6, "mean": {"r²SCAN": 1.12, "PBEsol": 1.23, "RPBE": 1.04}, "r²SCAN's_range": [0.81, 1.68], "r²SCAN's_standard_error": 0.15, "methods'_agreement_beyond_0.05_eV": {"on_each_member's_sign": {"agree": 6, "disagree": 0}, "on_each_pair's_order": {"agree": 12, "disagree": 1, "too_close_to_tell": 2}}}, "top_over_the_element_eV": {"count": 6, "mean": {"r²SCAN": 1.5, "PBEsol": 1.49, "RPBE": 1.37}, "r²SCAN's_range": [1.02, 2.22], "r²SCAN's_standard_error": 0.18, "methods'_agreement_beyond_0.05_eV": {"on_each_member's_sign": {"agree": 6, "disagree": 0}, "on_each_pair's_order": {"agree": 14, "disagree": 1}}}}, "voids": [{"cell": 1, "took_the_site_of_a_host_atom": "Ru", "doubts": ["Some of these results are doubtful; see the notes after them."], "solution_energy_eV": {"r²SCAN": 0.13, "PBEsol": 0.1, "RPBE": 0.12}, "barrier_eV": {"r²SCAN": 1.38, "PBEsol": 1.57, "RPBE": 1.34}, "top_over_the_element_eV": {"r²SCAN": 1.51, "PBEsol": 1.67, "RPBE": 1.46}, "end_over_start_eV": {"r²SCAN": 1.33, "PBEsol": 1.33, "RPBE": 1.2}, "log10_of_the_hop's_rate_per_s": {"100 °C": {"r²SCAN": -5.7, "PBEsol": -8.3, "RPBE": -5.2, "spread": 3.1}, "400 °C": {"r²SCAN": 2.8, "PBEsol": 1.4, "RPBE": 3.1, "spread": 1.7}}, "in_r²SCAN": {"start's_distance_from_the_void_Å": 2.0, "at_the_start": {"neighbours": {"P": {"count": 2, "shortest_Å": 2.37, "mean_Å": 2.43}, "Ru": {"count": 8, "shortest_Å": 2.57, "mean_Å": 2.69}}, "charge_e": -0.14, "volume_Å³": 14.5, "moment_μB": 0.0, "atoms_near": "P 0.40 -2.00 -1.20; P -0.69 1.60 1.78; Ru 2.08 -0.84 1.26; Ru -2.41 0.48 0.82; Ru -1.85 -1.63 -1.04; Ru -1.13 2.34 -0.68; Ru 2.13 -0.61 -1.57; Ru 1.20 2.38 0.58; Ru -0.38 -0.04 -2.76; Ru -0.03 -2.32 1.59; P 2.94 0.95 0.24; Ru -1.08 -0.44 3.21; Ru -2.86 0.59 -1.77; Ru 1.12 0.97 3.09"}, "host_atoms_displaced_over_1_Å_at_the_start": {"P": 1, "Ru": 3}, "rise_in_the_cell's_pressure_on_insertion_GPa": 3.11, "estimated_change_at_a_relaxed_volume_eV": {"solution_energy": -0.15, "barrier": -0.11}, "at_the_top": {"neighbours": {"P": {"count": 3, "shortest_Å": 2.28, "mean_Å": 2.43}, "Ru": {"count": 8, "shortest_Å": 2.49, "mean_Å": 2.7}}, "charge_e": -0.13, "volume_Å³": 13.8, "moment_μB": 0.0}, "moving_most_across_the_top": "Ru, 2.5 Å from the guest", "at_the_end": {"neighbours": {"P": {"count": 2, "shortest_Å": 2.27, "mean_Å": 2.28}, "Ru": {"count": 9, "shortest_Å": 2.52, "mean_Å": 2.77}}, "charge_e": -0.17, "volume_Å³": 14.1, "moment_μB": 0.0}, "jump_Å": 2.17, "neighbours_left_behind": 4, "other_atoms_that_moved_over_1_Å": ["Ru 1.9", "P 1.9"], "band": [[0.0, 0.0], [0.4, 0.59], [1.2, 1.41], [1.6, 1.49], [1.7, 1.31], [1.8, 1.2], [1.8, 1.04], [1.8, 1.14], [1.8, 1.01], [1.9, 1.34], [2.2, 1.3]], "band's_warnings": ["neb_end_point"], "other_bands'_tops_eV": ["2.14 (unfinished)", "2.16 (unfinished)", "3.25 (unfinished)", "3.44 (unfinished)"], "moved_with_spin": false, "rise_in_the_cell's_pressure_from_start_to_top_GPa": 1.05}, "notes_on_the_results": {"doubts": ["The end lies under 0.05 eV below the top, on the band or in the single points, so the guest may fall straight back."]}}, {"cell": 1, "solution_energy_eV": {"r²SCAN": 0.34, "PBEsol": 0.31, "RPBE": 0.33}, "barrier_eV": {"r²SCAN": 0.85, "PBEsol": 0.99, "RPBE": 0.76}, "top_over_the_element_eV": {"r²SCAN": 1.19, "PBEsol": 1.3, "RPBE": 1.09}, "end_over_start_eV": {"r²SCAN": -0.15, "PBEsol": 0.01, "RPBE": -0.16}, "log10_of_the_hop's_rate_per_s": {"100 °C": {"r²SCAN": 1.4, "PBEsol": -0.5, "RPBE": 2.7, "spread": 3.2}, "400 °C": {"r²SCAN": 6.8, "PBEsol": 5.7, "RPBE": 7.5, "spread": 1.8}}, "in_r²SCAN": {"start's_distance_from_the_void_Å": 0.6, "at_the_start": {"neighbours": {"P": {"count": 2, "shortest_Å": 2.28, "mean_Å": 2.34}, "Ru": {"count": 9, "shortest_Å": 2.49, "mean_Å": 2.7}}, "charge_e": -0.21, "volume_Å³": 13.4, "moment_μB": 0.0, "atoms_near": "P 0.79 1.85 1.08; P -0.05 -2.40 0.15; Ru 1.51 -1.25 -1.53; Ru -0.68 2.13 -1.25; Ru -1.00 -1.25 2.02; Ru 1.76 -1.27 1.52; Ru -1.67 1.55 1.37; Ru -0.82 -0.21 -2.53; Ru 2.03 1.52 -0.89; Ru -2.07 -1.62 -0.62; Ru -2.99 0.77 -1.08; Ru 1.21 0.82 3.10; P -3.25 -0.34 1.07"}, "host_atoms_displaced_over_1_Å_at_the_start": {"P": 1}, "rise_in_the_cell's_pressure_on_insertion_GPa": 3.04, "estimated_change_at_a_relaxed_volume_eV": {"solution_energy": -0.14, "barrier": -0.1}, "at_the_top": {"neighbours": {"P": {"count": 2, "shortest_Å": 2.31, "mean_Å": 2.44}, "Ru": {"count": 10, "shortest_Å": 2.54, "mean_Å": 2.7}}, "charge_e": -0.22, "volume_Å³": 13.7, "moment_μB": 0.0}, "moving_most_across_the_top": "Ru, 2.6 Å from the guest", "at_the_end": {"neighbours": {"P": {"count": 1, "shortest_Å": 2.2, "mean_Å": 2.2}, "Ru": {"count": 11, "shortest_Å": 2.54, "mean_Å": 2.8}}, "charge_e": -0.26, "volume_Å³": 14.8, "moment_μB": 0.0}, "jump_Å": 2.48, "neighbours_left_behind": 5, "other_atoms_that_moved_over_1_Å": ["Ru 2.5", "P 2.3"], "band": [[0.0, 0.0], [0.1, 0.17], [0.2, 0.75], [0.3, 1.04], [0.6, 0.99], [0.7], [0.9, 0.92], [0.8, 0.89], [1.6, 0.68], [2.2, 0.38], [2.5, 0.05]], "other_bands'_tops_eV": ["1.42", "1.58 (to no well)", "1.28 (unfinished)", "1.69 (unfinished)"], "moved_with_spin": false, "rise_in_the_cell's_pressure_from_start_to_top_GPa": 0.99}}, {"cell": 2, "solution_energy_eV": {"r²SCAN": 0.54, "PBEsol": 0.39, "RPBE": 0.43}, "barrier_eV": {"r²SCAN": 1.68, "PBEsol": 1.74, "RPBE": 1.57}, "top_over_the_element_eV": {"r²SCAN": 2.22, "PBEsol": 2.13, "RPBE": 2.0}, "end_over_start_eV": {"PBEsol": 1.37, "RPBE": 1.12}, "log10_of_the_hop's_rate_per_s": {"100 °C": {"r²SCAN": -9.8, "PBEsol": -10.7, "RPBE": -8.3, "spread": 2.4}, "400 °C": {"r²SCAN": 0.6, "PBEsol": 0.1, "RPBE": 1.4, "spread": 1.3}}, "in_r²SCAN": {"start's_distance_from_the_void_Å": 0.5, "at_the_start": {"neighbours": {"P": {"count": 3, "shortest_Å": 2.28, "mean_Å": 2.35}, "Ru": {"count": 10, "shortest_Å": 2.66, "mean_Å": 2.88}}, "charge_e": -0.17, "volume_Å³": 14.0, "moment_μB": 0.0, "atoms_near": "P -1.90 1.25 0.16; P 0.84 0.61 -2.07; P 1.29 1.51 1.42; Ru 1.51 -0.73 2.07; Ru -1.63 -1.17 1.79; Ru 0.02 2.69 -0.62; Ru 2.17 -1.61 -0.57; Ru -1.83 0.02 -2.15; Ru 0.30 -2.67 0.93; Ru 2.57 1.19 -0.41; Ru -0.99 1.46 2.34; Ru -1.87 -2.47 -0.86; Ru 0.47 -1.53 -2.82; P 0.37 -3.23 -1.31"}, "host_atoms_displaced_over_1_Å_at_the_start": {"P": 2, "Ru": 1}, "rise_in_the_cell's_pressure_on_insertion_GPa": 2.61, "estimated_change_at_a_relaxed_volume_eV": {"solution_energy": -0.1, "barrier": -0.06}, "at_the_top": {"neighbours": {"P": {"count": 3, "shortest_Å": 2.24, "mean_Å": 2.59}, "Ru": {"count": 9, "shortest_Å": 2.61, "mean_Å": 2.77}}, "charge_e": -0.14, "volume_Å³": 14.0, "moment_μB": 0.0, "atoms_near": "P 0.00 1.37 -1.77; Ru 0.36 -0.11 2.58; Ru 2.20 -1.41 0.14; Ru -0.79 -2.10 1.38; P -0.66 -2.42 -0.94; Ru 1.84 1.95 0.14; Ru -0.43 -0.83 -2.53; Ru -2.33 0.73 -1.27; P 0.30 2.11 1.89; Ru -2.23 0.01 1.78; Ru 2.00 0.27 -2.17; P 2.42 0.29 1.68; Ru -0.88 3.00 0.10; Ru -2.97 -1.75 -0.19; P -2.87 1.92 0.67"}, "moving_most_across_the_top": "Ru, 2.6 Å from the guest", "at_the_end": {"neighbours": {"P": {"count": 3, "shortest_Å": 2.48, "mean_Å": 2.57}, "Ru": {"count": 10, "shortest_Å": 2.6, "mean_Å": 2.78}}, "charge_e": -0.09, "volume_Å³": 14.2, "moment_μB": 0.0}, "jump_Å": 2.66, "neighbours_left_behind": 7, "other_atoms_that_moved_over_1_Å": ["Ru 2.5", "P 1.6", "Ru 1.5", "Ru 1.1", "P 1.0", "Ru 1.0"], "band": [[0.0, 0.0], [0.5, 0.37], [0.5, 0.24], [0.6, 0.45], [0.7, 0.51], [1.4], [2.7, 0.93]], "other_bands'_tops_eV": ["2.33", "1.95 (to no well)", "2.00 (unfinished)", "3.16 (unfinished)", "3.66 (unfinished)"], "moved_with_spin": false, "rise_in_the_cell's_pressure_from_start_to_top_GPa": 0.67}}, {"cell": 2, "took_the_site_of_a_host_atom": "Ru", "doubts": ["Some of these results are doubtful; see the notes after them."], "solution_energy_eV": {"r²SCAN": 1.0, "PBEsol": 0.86, "RPBE": 0.87}, "barrier_eV": {"r²SCAN": 0.81, "PBEsol": 0.87, "RPBE": 0.73}, "top_over_the_element_eV": {"r²SCAN": 1.81, "PBEsol": 1.73, "RPBE": 1.6}, "end_over_start_eV": {"r²SCAN": 0.76, "PBEsol": 0.86, "RPBE": 0.72}, "log10_of_the_hop's_rate_per_s": {"100 °C": {"r²SCAN": 2.0, "PBEsol": 1.1, "RPBE": 3.0, "spread": 1.9}, "400 °C": {"r²SCAN": 7.1, "PBEsol": 6.6, "RPBE": 7.7, "spread": 1.1}}, "in_r²SCAN": {"start's_distance_from_the_void_Å": 2.1, "at_the_start": {"neighbours": {"P": {"count": 3, "shortest_Å": 2.32, "mean_Å": 2.37}, "Ru": {"count": 8, "shortest_Å": 2.58, "mean_Å": 2.81}}, "charge_e": -0.15, "volume_Å³": 14.5, "moment_μB": 0.0, "atoms_near": "P 1.93 0.30 -1.26; P -0.72 -2.11 0.67; P 0.31 1.83 1.61; Ru -2.45 0.72 -0.36; Ru 2.41 0.80 1.06; Ru 1.02 -2.19 -1.30; Ru 1.52 -1.51 1.74; Ru -0.62 2.70 -0.26; Ru -1.56 -1.97 -1.51; Ru -1.86 0.81 2.13; Ru -0.19 -0.21 -2.94; Ru 0.88 2.24 -2.33"}, "host_atoms_displaced_over_1_Å_at_the_start": {"P": 1, "Ru": 1}, "rise_in_the_cell's_pressure_on_insertion_GPa": 2.63, "estimated_change_at_a_relaxed_volume_eV": {"solution_energy": -0.1, "barrier": -0.05}, "at_the_top": {"neighbours": {"P": {"count": 1, "shortest_Å": 2.22, "mean_Å": 2.22}, "Ru": {"count": 11, "shortest_Å": 2.51, "mean_Å": 2.77}}, "charge_e": -0.2, "volume_Å³": 14.1, "moment_μB": 0.0}, "moving_most_across_the_top": "P, 3.6 Å from the guest", "at_the_end": {"neighbours": {"P": {"count": 1, "shortest_Å": 2.23, "mean_Å": 2.23}, "Ru": {"count": 11, "shortest_Å": 2.45, "mean_Å": 2.77}}, "charge_e": -0.23, "volume_Å³": 13.8, "moment_μB": 0.0}, "jump_Å": 2.45, "neighbours_left_behind": 5, "other_atoms_that_moved_over_1_Å": ["Ru 2.4", "P 2.2", "Ru 1.3", "P 1.0"], "band": [[0.0, 0.0], [0.1, 0.05], [0.1, 0.2], [0.5, 0.47], [0.9, 0.61], [1.4, 0.55], [1.7, 0.5], [2.0, 0.65], [2.1, 0.75], [2.3, 0.72], [2.5, 0.66]], "other_bands'_tops_eV": ["1.62 (unfinished)", "1.68 (unfinished)", "1.69 (unfinished)", "1.82 (unfinished)", "2.45 (unfinished)"], "moved_with_spin": false, "rise_in_the_cell's_pressure_from_start_to_top_GPa": 0.59}, "notes_on_the_results": {"doubts": ["The motion across the top is chiefly that of other atoms, so the barrier of the hopping atom's own step may differ.", "The end lies under 0.05 eV below the top, on the band or in the single points, so the guest may fall straight back."]}}, {"cell": 3, "solution_energy_eV": {"r²SCAN": 0.06, "PBEsol": -0.04, "RPBE": 0.07}, "barrier_eV": {"r²SCAN": 1.19, "PBEsol": 1.27, "RPBE": 1.05}, "top_over_the_element_eV": {"r²SCAN": 1.25, "PBEsol": 1.23, "RPBE": 1.12}, "end_over_start_eV": {"r²SCAN": 0.98, "PBEsol": 1.16, "RPBE": 0.89}, "log10_of_the_hop's_rate_per_s": {"100 °C": {"r²SCAN": -3.2, "PBEsol": -4.2, "RPBE": -1.2, "spread": 3.0}, "400 °C": {"r²SCAN": 4.2, "PBEsol": 3.7, "RPBE": 5.3, "spread": 1.6}}, "in_r²SCAN": {"start's_distance_from_the_void_Å": 0.5, "at_the_start": {"neighbours": {"P": {"count": 2, "shortest_Å": 2.32, "mean_Å": 2.57}, "Ru": {"count": 10, "shortest_Å": 2.64, "mean_Å": 2.74}}, "charge_e": -0.15, "volume_Å³": 14.3, "moment_μB": 0.0, "atoms_near": "P -0.36 2.29 -0.14; Ru -0.97 0.25 -2.45; Ru 0.77 -2.50 -0.51; Ru 1.91 1.77 0.62; Ru -1.89 -0.61 1.81; Ru 1.53 -0.73 -2.16; Ru 2.66 -0.79 0.24; Ru -0.44 1.71 2.16; Ru -2.09 -1.63 -0.91; Ru 0.95 1.79 -1.94; P 1.56 0.26 2.33; Ru 0.68 -1.84 2.06; P -1.24 -2.64 0.91; Ru -3.28 0.77 0.20"}, "host_atoms_displaced_over_1_Å_at_the_start": {"P": 2, "Ru": 1}, "rise_in_the_cell's_pressure_on_insertion_GPa": 2.12, "estimated_change_at_a_relaxed_volume_eV": {"solution_energy": -0.07, "barrier": -0.07}, "at_the_top": {"neighbours": {"P": {"count": 3, "shortest_Å": 2.37, "mean_Å": 2.53}, "Ru": {"count": 8, "shortest_Å": 2.53, "mean_Å": 2.8}}, "charge_e": -0.08, "volume_Å³": 14.7, "moment_μB": 0.0, "atoms_near": "P 0.20 -2.36 -0.07; P -1.21 -0.85 1.97; Ru -1.57 1.39 1.42; Ru -2.03 1.09 -1.15; Ru -0.77 -1.58 -1.98; Ru 1.06 2.12 1.24; Ru 2.12 -1.44 0.90; P 0.89 2.29 -1.27; Ru 0.12 0.75 -2.83; Ru 0.72 -0.01 2.95; P 2.87 0.66 1.15; Ru 1.99 -2.08 -1.65; Ru -3.10 -1.28 -0.47; Ru -0.89 3.37 -0.44; Ru -1.76 -2.88 1.23"}, "moving_most_across_the_top": "the guest", "at_the_end": {"neighbours": {"P": {"count": 2, "shortest_Å": 2.24, "mean_Å": 2.3}, "Ru": {"count": 8, "shortest_Å": 2.53, "mean_Å": 2.79}}, "charge_e": -0.17, "volume_Å³": 15.1, "moment_μB": 0.0}, "jump_Å": 2.37, "neighbours_left_behind": 8, "other_atoms_that_moved_over_1_Å": ["Ru 2.3", "Ru 1.1"], "band": [[0.0, 0.0], [0.1, 0.12], [0.1, 0.54], [0.3, 0.56], [0.5, 0.89], [0.6, 0.81], [0.8, 0.49], [0.9, 0.31], [1.1, 0.44], [1.8], [2.4, 0.94]], "other_bands'_tops_eV": ["2.06 (unfinished)", "2.23 (unfinished)", "2.54 (unfinished)"], "moved_with_spin": false, "rise_in_the_cell's_pressure_from_start_to_top_GPa": 0.91}}, {"cell": 3, "doubts": ["Some of these results are doubtful; see the notes after them."], "solution_energy_eV": {"r²SCAN": 0.19, "PBEsol": -0.07, "RPBE": 0.11}, "barrier_eV": {"r²SCAN": 0.83, "PBEsol": 0.92, "RPBE": 0.82}, "top_over_the_element_eV": {"r²SCAN": 1.02, "PBEsol": 0.85, "RPBE": 0.93}, "end_over_start_eV": {"r²SCAN": 0.43, "PBEsol": 0.63, "RPBE": 0.5}, "log10_of_the_hop's_rate_per_s": {"100 °C": {"r²SCAN": 1.7, "PBEsol": 0.5, "RPBE": 1.9, "spread": 1.4}, "400 °C": {"r²SCAN": 6.9, "PBEsol": 6.3, "RPBE": 7.0, "spread": 0.7}}, "in_r²SCAN": {"start's_distance_from_the_void_Å": 1.9, "at_the_start": {"neighbours": {"P": {"count": 2, "shortest_Å": 2.65, "mean_Å": 2.68}, "Ru": {"count": 10, "shortest_Å": 2.53, "mean_Å": 2.75}}, "charge_e": -0.12, "volume_Å³": 14.2, "moment_μB": 0.0, "atoms_near": "Ru -0.53 2.25 1.02; Ru -1.36 -0.48 -2.08; Ru 0.02 0.10 2.55; Ru 0.66 -2.34 -0.85; P -0.39 1.84 -1.87; Ru 1.76 -1.52 1.28; Ru 1.34 -0.24 -2.29; P 1.78 1.41 1.46; Ru 1.57 2.14 -0.72; Ru -2.33 0.41 1.57; Ru -2.13 -2.30 0.22; P -3.09 -0.34 -0.55; Ru -2.55 1.86 -0.99; Ru 3.52 0.40 0.38"}, "host_atoms_displaced_over_1_Å_at_the_start": {"P": 2, "Ru": 2}, "rise_in_the_cell's_pressure_on_insertion_GPa": 1.87, "estimated_change_at_a_relaxed_volume_eV": {"solution_energy": -0.05, "barrier": -0.04}, "at_the_top": {"neighbours": {"P": {"count": 1, "shortest_Å": 2.35, "mean_Å": 2.35}, "Ru": {"count": 10, "shortest_Å": 2.52, "mean_Å": 2.75}}, "charge_e": -0.23, "volume_Å³": 14.5, "moment_μB": 0.0, "atoms_near": "P -0.39 1.89 1.33; Ru -0.84 -1.52 1.83; Ru -1.48 -1.93 -0.68; Ru 2.13 1.38 -0.14; Ru 1.57 -1.96 -0.99; Ru -1.23 0.17 -2.41; Ru -0.57 2.52 -0.85; Ru -2.76 0.32 -0.27; Ru 1.80 -1.49 1.58; Ru 1.17 1.17 -2.47; Ru -2.03 0.56 2.41; P 2.49 0.65 2.04; Ru 0.44 0.33 3.42"}, "moving_most_across_the_top": "P, 7.4 Å from the guest", "at_the_end": {"neighbours": {"P": {"count": 1, "shortest_Å": 2.35, "mean_Å": 2.35}, "Ru": {"count": 10, "shortest_Å": 2.52, "mean_Å": 2.76}}, "charge_e": -0.23, "volume_Å³": 14.8, "moment_μB": 0.0}, "jump_Å": 2.17, "neighbours_left_behind": 5, "other_atoms_that_moved_over_1_Å": ["Ru 1.9", "P 1.3", "Ru 1.2"], "band": [[0.0, 0.0], [0.2, 0.06], [0.7, 0.03], [0.9, 0.36], [1.4, 0.48], [1.6, 0.51], [1.8, 0.54], [2.1, 0.62], [2.1, 0.7], [2.2, 0.88], [2.2, 0.4]], "band's_warnings": ["neb_end_point"], "other_bands'_tops_eV": ["1.68 (unfinished)", "1.70 (unfinished)", "1.93 (unfinished)", "2.36 (unfinished)"], "moved_with_spin": false, "rise_in_the_cell's_pressure_from_start_to_top_GPa": 0.56}, "notes_on_the_results": {"doubts": ["The motion across the top is chiefly that of other atoms, so the barrier of the hopping atom's own step may differ."]}}], "run_times": ["a search for paths on the learned potential PET-MAD-S 1.6 (101 atoms): 4,632 s on 16 vCPUs (AMD EPYC).", "r²SCAN relaxations and elastic bands in our DFT code, for a guest in a void, 6 runs (101 atoms): 843 to 3,480 s each on 16 vCPUs (AMD EPYC).", "searches for saddles and their ends with a learned potential, and not DFT, 7 runs (101 atoms): 74 to 170 s each on one shared H100.", "r²SCAN relaxations and elastic bands in our DFT code, for a guest in a void, 6 runs (101 atoms): 48 to 118 s each on one H200.", "r²SCAN relaxations and elastic bands in our DFT code, for a guest in a void, 3 runs (101 atoms): 24 to 97 s each on one H100.", "a search for paths on the learned potential PET-MAD-S 1.6 (101 atoms): 2,800 s on 4 vCPUs (AMD EPYC 9755).", "searches for lower electronic states, and single points in r²SCAN, PBEsol and RPBE, in our DFT code, 2 runs (100 to 101 atoms): 36 to 89 s each on one H100.", "searches for lower electronic states, and single points in r²SCAN, PBEsol and RPBE, in our DFT code, 7 runs (100 to 101 atoms): 35 to 110 s each on one H200.", "r²SCAN relaxation of an element's crystal in our DFT code (1 atoms): 9 s on 8 vCPUs (AMD EPYC).", "PBEsol relaxation of an element's crystal in our DFT code (1 atoms): 7 s on 8 vCPUs (AMD EPYC).", "RPBE relaxation of an element's crystal in our DFT code (1 atoms): 9 s on 8 vCPUs (AMD EPYC)."]}